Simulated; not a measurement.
{"formula": "CoPtCl6", "space_group": "C2/c", "property": "altermagnetism and spin splitting", "method": {"name": "r²SCAN+U+rVV10 (U = 2.3 eV on Co)", "program": "dft", "known_error": "Its classing of a given order agreed with a second analysis for all 137 antiferromagnets in our tests, so it is as sure as the calculated order and structure."}, "notes": ["These values belong to the calculated collinear order, which may well not be the real one, and another order would have others.", "In the calculated order, spins are opposed in all of the Co–Co pairs at 5.68 Å and in none at 6.04 Å. The real crystal's pattern can be another.", "The values leave out spin–orbit coupling.", "The remaining notes are on the crystal's structure and ground state.", "The crystal's structure is within 0.1 Å of space group P-31c.", "In our tests on five chlorides and bromides, the gap in r²SCAN with a U was up to 1.5 eV too narrow.", "r²SCAN+U+rVV10 can choose the wrong magnetic order, or give one to a crystal that really has none.", "With a U, an order of the d orbitals can distort a crystal far more than it really does."], "structure": {"cell": {"a": 6.042, "b": 10.537, "c": 11.353, "beta": 90.42}, "sites": [["Co", "4e", 0, 0.0004, 0.25], ["Pt", "4e", 0, 0.3333, 0.25], ["Cl", "8f", 0.1473, 0.1738, 0.3691], ["Cl", "8f", 0.1654, 0.4881, 0.3686], ["Cl", "8f", 0.1856, 0.1617, 0.8679]], "relaxed_in": "r²SCAN+U+rVV10 (U = 2.3 eV on Co)", "starting_structure": "a guess, made by putting other elements into another crystal's structure, and relaxing or resizing it with learned potentials"}, "values": {"is_altermagnet": false, "largest_spin_moment_within_a_sphere_μB": 2.67}, "ground_state": {"method": "r²SCAN+U+rVV10", "program": "dft", "energy_above_hull_meV_per_atom": 0, "magnetic_order": "antiferromagnetic"}, "notes_on_the_results": {"notes": ["It isn't an altermagnet, since an inversion takes one spin's atoms to the other's, which makes the two spins' bands the same at every k-point. None of the orders that were searched is one.", "The remaining notes are on the crystal's structure and ground state.", "The crystal's relaxation began in space group P-31c with 16 atoms in the primitive cell, and didn't keep that symmetry."]}}